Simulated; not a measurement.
{"formula": "Mg2Fe3Sn", "space_group": "R-3m", "property": "Bader charges", "method": {"name": "r²SCAN, with Bader's analysis of the density", "program": "our DFT code", "known_error": "In our tests on over 100 crystals, our DFT code's and VASP's mean charges of an element differed by 0.01 e in the median, and by about 0.3 e at most, in perchlorates, where our DFT code's match a calculation with all the electrons."}, "notes": ["A Bader charge is not an oxidation state: in a salt it's usually smaller, and in an alloy it also counts how the atoms share the space.", "Our own script averages the atoms' charges, and gives any maximum of the density on a bond between two like atoms of a non-metal or metalloid to those atoms.", "Electrons between the atoms, as in an electride, count as an atom's unless the density has a maximum there.", "The values leave out spin–orbit coupling.", "The remaining notes are on the crystal's structure and ground state.", "r²SCAN puts the magnetic metals Cr, Fe and Co too low in energy beside many of their compounds, so one that has been made can seem unstable, most of all where that element is among its competing phases.", "r²SCAN can give a metal moments that are too large, or that the real one lacks, and can choose the wrong order."], "structure": {"cell": {"a": 5.153, "c": 12.914}, "sites": [["Mg", "6c", 0, 0, 0.381], ["Fe", "9d", 0.5, 0, 0.5], ["Sn", "3a", 0, 0, 0]], "relaxed_in": "r²SCAN", "starting_structure": "a guess, made by putting other elements into a structure that a learned potential had relaxed, and scaling its cell"}, "values": {"mean_charges_e": {"Mg": 1.55, "Fe": -0.66, "Sn": -1.1}, "mean_basin_volumes_Å3": {"Mg": 6.4, "Fe": 19.6, "Sn": 27.4}}, "ground_state": {"method": "r²SCAN", "program": "our DFT code", "energy_above_hull_meV_per_atom": 230, "magnetic_order": "antiferromagnetic"}, "run_times": {"this_property": ["Our DFT code, r²SCAN single point with Bader charges (12 atoms, 500 k-points, spin-polarised): 20 s on 16 vCPUs (AMD EPYC)."]}}